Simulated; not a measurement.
{"property": "migration barrier of a dopant or an impurity", "host": "ZrO2", "host_structure": "tetragonal", "guest": "Al", "defect": "interstitial Al", "charge": 3, "unpaired_electrons": 0, "choice_of_charge": "A rough first look in r²SCAN tried the charges +3 and +1. This one was taken as the lowest of those over part of the gap. It needn't be the stable one at a given Fermi level.", "definition": "The highest point of the lowest path that was found on which the guest can travel without end in at least one direction, counted from the defect's lowest form (a form is a relaxed local minimum), at a fixed charge and spin. As for diffusion in equilibrium, the path needn't pass through that form, though a guest that starts there has to get out of it first. The guest may take a host atom's site while that atom stays beside it (within 3.3 Å for the lowest form, unless the path has a lower one, and about 4.7 Å on the way, or 0.3 Å more in the larger cell). It leaves out the energy to form the defect, and any trapping at others.", "method": "Plane-wave PAW DFT in our DFT code, on the host's r²SCAN lattice, with the supercell fixed and all atoms free. Forms were relaxed from many starts and joined by climbing-image elastic bands, in r²SCAN at 420 eV, in 96 sites with one mean-value k-point. The search then went on from its low forms and hops in 216 sites with the Γ point. In all it took 138 relaxations and 107 bands in r²SCAN. r²SCAN's barrier is from single points on the deciding structures, at 520 eV with one mean-value k-point. HSE06's adds to each of those the change from r²SCAN to HSE06 in the 96-site cell, where both relaxed the forms and the bands. HSE06 had no search of its own. The barrier has no spin polarisation. Single points at 420 eV, with the searches' k-points, then tested the lowest form and the highest saddle against r²SCAN's triplet and, if that lay under 2.5 eV above, against a start with opposite spins. Warnings about magnetism can come from those. A charged cell has a uniform background, and no correction, which would nearly cancel in a barrier. There is no zero-point, thermal, spin–orbit or added dispersion term.", "known_errors": "Against measured barriers of interstitials, r²SCAN missed 13 in covalent semiconductors, mostly silicon, by 0.11 eV on average (at worst 0.75 too low); 5 of H, Li and He in TiO₂, SnO₂ and In₂O₃ by 0.42 eV on average (at worst 1.15 too low); and 10 loosely measured ones, most in nitrides, by 0.43 eV on average (at worst 1.15 too low). HSE06 did about as well. None was of a halogen or in HfO₂, ZrO₂ or Al₂O₃, and a measured barrier can include trapping or be along a harder direction. The search can miss a lower form or path. A second one, with other random starts and twice the effort, moved 3 of 97 barriers by over 0.1 eV. VASP, on the same structures, came within 0.02 eV of 18 r²SCAN barriers of closed-shell defects in hosts with a gap, on average, and 0.11 at worst.", "doubts": ["Some of these results are doubtful; see the notes after them."], "migration_barrier_eV": {"r2SCAN": 3.15, "HSE06": null}, "r2SCAN_barrier_is_for_travel": "within the (0 0 1) plane", "why_null": {"HSE06": "In the smaller cell the highest point of its hop was an end that had to be held in place, so HSE06's change wasn't taken at a saddle."}, "directions": {"about": "These are r²SCAN's as relaxed, and those by extent count from form A. Directions and planes are in the conventional cell, and stand for their equivalents, which together may span more dimensions than one path does. All but the lowest had a lighter search, and so are upper bounds.", "r2SCAN_barriers_by_extent_of_travel_eV": {"within the (0 0 1) plane": 3.15, "in all three dimensions": 3.33}}, "path": {"about": "Structures and energies here are r²SCAN's as relaxed, before the final single points, and energies count from form A. A letter stands for all of a form's copies by symmetry, and a hop may be taken either way. Up to five of the lowest forms are listed, with those on the path. Other atoms than those named may lie well off their sites.", "forms": {"A": {"r2SCAN_energy_eV": 0.0, "is": "Al between the sites. Nearest to the guest are 6 O at 1.86 to 1.94 Å."}, "B": {"r2SCAN_energy_eV": 1.77, "is": "Al between the sites, with a displaced Zr atom 2.7 Å from it. Nearest to the guest are 4 O at 1.83 to 1.84 Å and 2 O at 2.11 Å."}, "C": {"r2SCAN_energy_eV": 2.55, "is": "Al between the sites, with a displaced Zr atom 2.9 Å from it. Nearest to the guest are 4 O at 1.72 to 1.79 Å."}, "D": {"r2SCAN_energy_eV": 2.66, "is": "Al 1.0 Å from a site of Zr, with a displaced Zr atom 2.7 Å from it. Nearest to the guest are 5 O at 1.77 to 2.07 Å."}, "E": {"r2SCAN_energy_eV": 2.89, "is": "Al 0.8 Å from a site of O, with a displaced O atom 1.6 Å from it. Nearest to the guest are 4 O at 1.65 to 1.75 Å."}}, "hops": [{"hop": 1, "between": ["A", "E"], "largest_moves": "Al by 1.9 Å", "r2SCAN_energies_along_it_eV": [0.0, 0.08, 0.37, 1.46, 2.64, 3.15, 2.97, 2.89], "is_the_highest": true}], "a_sequence_of_hops_that_repeats": [1, 1], "at_the_highest_saddle": "Nearest to the guest are 4 O at 1.67 to 1.90 Å."}, "r2SCAN_as_relaxed_by_sites_in_the_supercell_eV": {"96": 3.2, "216": 3.15}, "structures": {"about": "The cells are the host's r²SCAN ones. The atoms are those within 4.5 Å of the guest, in Å from it, as r²SCAN relaxed them. The saddle needn't lie beside the lowest form.", "space_group": "P4_2/nmc (137)", "conventional_cell_ang": [[3.601, 0.0, 0.0], [0.0, 3.601, 0.0], [0.0, 0.0, 5.227]], "supercell_ang": [[10.803, 0.0, 10.454], [0.0, 10.803, 10.454], [-10.803, 0.0, 10.454]], "lowest_form": ["Al 0.00 0.00 0.00", "O 0.00 -1.84 0.28", "O 1.36 0.00 -1.27", "O 0.00 1.84 0.28", "O -1.36 0.00 -1.27", "O 1.49 0.00 1.23", "O -1.50 0.00 1.23", "Zr 0.00 0.00 2.69", "Zr 1.87 2.03 -0.67", "Zr 1.87 -2.03 -0.67", "Zr -1.87 2.03 -0.66", "Zr -1.87 -2.03 -0.66", "O 0.00 1.94 -2.26", "O 0.00 -1.94 -2.26", "Zr 0.00 0.00 -3.17", "O 0.00 1.95 3.20", "O 0.00 -1.95 3.20", "O 3.54 -1.72 0.45", "O 3.54 1.72 0.45", "O -3.55 -1.72 0.45", "O -3.55 1.72 0.45", "Zr 3.50 0.00 2.02", "Zr -3.50 0.00 2.02", "O 1.79 -3.60 0.96", "O 1.79 3.60 0.96", "O -1.80 -3.60 0.96", "O -1.80 3.60 0.96", "Zr 0.00 3.67 2.02", "Zr 0.00 -3.67 2.02", "O 1.77 0.00 3.82", "O -1.78 0.00 3.82", "O 3.40 1.76 -2.19", "O -3.40 1.76 -2.19", "O -3.40 -1.76 -2.19", "O 3.40 -1.77 -2.19"], "highest_saddle": ["Al 0.00 0.00 0.00", "O 0.24 -0.71 1.49", "O 0.24 -0.29 -1.68", "O -1.25 1.23 0.13", "O 1.57 1.07 0.12", "O -1.43 -1.81 0.08", "Zr 0.31 2.12 -1.23", "Zr 0.29 -2.44 -1.06", "Zr -1.73 -0.23 2.08", "Zr 2.21 -0.20 1.86", "O 2.02 -2.08 0.15", "O -1.29 1.75 -2.48", "O -3.37 -0.14 0.81", "O 0.24 3.44 0.57", "O -3.03 -0.18 -1.82", "O -1.38 -2.14 -2.50", "O 1.94 1.74 -2.45", "O -1.64 1.68 2.83", "O 1.88 1.56 2.82", "O -0.19 -0.20 3.74", "Zr -1.54 -0.24 -3.43", "Zr -3.34 1.59 -0.80", "O 1.91 -2.14 -2.48", "O 0.21 -3.87 0.61", "O 3.87 -0.15 0.70", "Zr -3.32 -1.99 -0.84", "O -1.77 -2.13 2.86", "Zr 2.07 -0.25 -3.44", "O 3.61 -0.24 -1.87", "O 2.08 -2.01 2.88", "Zr -1.52 3.48 1.83", "Zr 3.83 1.58 -0.88", "Zr 1.96 3.44 1.87", "O 0.27 -0.11 -4.40", "O 0.36 3.86 -2.10", "Zr 3.84 -2.05 -0.86"]}, "notes_on_the_results": {"doubts": ["1 of the search's elastic bands or relaxations gave no result, which could hide a lower path.", "The r²SCAN search in 96 sites also met a path whose top is at only about 2.1 eV. It isn't counted, since it has a dip that relaxes to a form in which the whole supercell distorts, which may be an effect of its size. The real barrier could be that low."]}, "warnings_in_any_run_including_those_set_aside": {"cutoff_below_recommended": "The cutoff of 420 eV is below the recommended 500 eV.", "changed_orbitals": "An atom's p, d or f electrons moved to other orbitals or atoms between two SCF runs.", "neb_end_point": "The last end point has a residual force of 0.792 eV/Å, so the barrier from this end point is underestimated.", "lost_moment": "An atom or the cell lost its initial magnetic moment.", "barrier_in_doubt": "The path is highest at an end point, so it has no barrier, to the accuracy of force_tolerance."}, "run_times": ["a first look at one charge, with several r²SCAN relaxations side by side, in our DFT code (97 atoms): 282 s on 16 vCPUs (AMD EPYC).", "a stretch of the search, which is many r²SCAN relaxations and elastic bands, in our DFT code, 3 runs (97 to 217 atoms): 5,702 to 6,718 s each on 16 vCPUs (AMD EPYC).", "r²SCAN single point, in our DFT code, 2 runs (97 atoms): 23 to 26 s each on 16 vCPUs (AMD EPYC).", "r²SCAN single point, at the higher cutoff and on the finer mesh, in our DFT code, 2 runs (217 atoms): 56 to 65 s each on 16 vCPUs (AMD EPYC).", "relaxations in r²SCAN and then in HSE06, in our DFT code (97 atoms): 89 s on 16 vCPUs (AMD EPYC).", "elastic bands in r²SCAN and then in HSE06, with their ends' relaxations, in our DFT code (97 atoms): 743 s on 16 vCPUs (AMD EPYC).", "HSE06 single point, in our DFT code (97 atoms): 69 s on 16 vCPUs (AMD EPYC).", "r²SCAN single points that test a closed shell against spin-polarised states, in our DFT code, 3 runs (97 to 217 atoms): 62 to 164 s each on 16 vCPUs (AMD EPYC)."]}